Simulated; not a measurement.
{"material": "amorphous As₂₀Te₆₀S₁₃Se₇", "nominal_atomic_percent": {"As": 20.0, "S": 13.0, "Se": 7.0, "Te": 60.0}, "how_its_cells_were_made": "A learned potential (a NEP) cooled 6 melts of about 100 atoms (starting temperature 1200 K) at 0.7 K/ps, under 0.3 GPa, and another, PET-MAD, annealed them. VASP, in r²SCAN+rVV10 without spin, then relaxed each glass's atoms and volume at 0 K. The melts were cooled under a load, which was chosen to bring six trial glasses near their measured densities. So fast a quench leaves more disorder than a real glass has, and the composition may really crystallise or unmix.", "cell": "Number 2 of 6. One cell's values scatter about the glass's.", "atoms_in_the_cell": {"As": 20, "S": 13, "Se": 7, "Te": 60}, "structure": {"method": "A learned potential's quench, last relaxed in r²SCAN+rVV10 by our DFT code.", "cubic_cell_side_angstrom": 14.838, "positions_angstrom": {"As": [[3.29, 7.46, 4.27], [8.61, 2.42, 5.2], [6.8, 14.5, 6.79], [0.86, 14.73, 5.68], [1.23, 10.95, 12.9], [9.22, 6.93, 13.16], [5.11, 1.68, 1.22], [7.96, 12.6, 3.47], [14.78, 5.04, 11.92], [5.83, 7.42, 2.08], [0.01, 10.74, 1.37], [14.8, 1.54, 14.83], [0.75, 6.35, 2.62], [0.69, 0.91, 9.0], [10.55, 5.66, 4.98], [14.17, 3.81, 0.92], [9.47, 9.45, 11.08], [4.22, 1.2, 8.73], [14.53, 13.97, 2.6], [13.49, 1.86, 12.74]], "S": [[4.66, 14.17, 7.5], [13.62, 14.36, 4.7], [12.64, 5.0, 4.35], [13.31, 5.36, 10.16], [0.42, 13.84, 7.7], [0.46, 2.84, 11.76], [9.9, 3.96, 6.31], [14.5, 11.87, 14.24], [7.76, 8.15, 11.92], [13.37, 9.01, 1.04], [2.22, 8.07, 2.36], [1.95, 5.57, 4.41], [13.38, 11.99, 2.57]], "Se": [[6.55, 6.56, 14.8], [11.11, 7.75, 11.82], [7.81, 7.23, 3.43], [2.26, 2.1, 7.56], [13.04, 0.25, 1.01], [6.22, 9.82, 1.71], [1.33, 5.14, 0.57]], "Te": [[7.24, 11.11, 9.72], [5.41, 6.13, 6.76], [13.17, 8.4, 7.07], [9.56, 5.31, 2.27], [10.37, 13.68, 3.63], [11.25, 10.48, 6.78], [7.49, 13.03, 0.71], [9.31, 8.75, 0.29], [8.24, 11.67, 6.29], [9.1, 8.44, 7.97], [4.92, 10.46, 3.82], [12.7, 4.86, 13.55], [0.37, 10.48, 4.87], [3.84, 8.64, 10.56], [6.47, 14.74, 4.11], [8.48, 4.52, 10.77], [11.24, 6.57, 7.81], [4.35, 5.71, 12.35], [7.1, 6.63, 8.99], [9.95, 2.57, 12.39], [6.76, 0.03, 10.49], [8.96, 1.39, 1.24], [0.35, 11.08, 9.57], [3.44, 3.2, 2.59], [11.69, 11.15, 9.9], [11.13, 2.34, 9.8], [7.05, 2.29, 7.33], [4.38, 13.97, 1.68], [0.55, 2.57, 3.38], [13.99, 14.27, 11.76], [2.7, 14.84, 10.51], [9.5, 12.96, 9.98], [7.52, 4.07, 0.57], [7.82, 0.78, 12.96], [13.28, 2.36, 7.38], [10.72, 10.46, 13.49], [14.46, 4.81, 8.1], [11.15, 3.01, 1.53], [12.03, 14.56, 9.74], [2.09, 12.65, 4.55], [3.21, 10.98, 9.37], [12.68, 8.27, 3.25], [6.05, 3.46, 12.36], [10.21, 12.82, 0.08], [6.59, 9.48, 5.82], [10.01, 0.24, 5.98], [5.87, 12.37, 11.82], [3.01, 4.58, 10.2], [2.28, 9.06, 6.24], [6.39, 4.86, 4.44], [3.23, 10.85, 14.7], [0.63, 8.42, 12.98], [10.46, 9.65, 4.08], [12.64, 2.57, 4.44], [3.81, 1.95, 13.8], [4.65, 2.66, 5.06], [5.19, 9.69, 13.1], [14.52, 8.55, 10.29], [2.55, 6.75, 8.46], [3.54, 13.82, 13.83]]}}, "density": {"method": "The volume that VASP's r²SCAN+rVV10 gave after the learned potential's quench.", "known_error": "It was about 4% under the measured density in 32 chalcogenide glasses and films.", "g_per_cm3": 5.15}, "thermal_conductivity": {"method": "Calculated by the harmonic theory of Allen and Feldman, in r²SCAN+rVV10 without spin, by our plane-wave PAW DFT code. That relaxed the cell's atoms again at its volume, to 0.003 eV/Å, and found its force constants by perturbation theory, at 300 eV and Γ. They were interpolated to 4×4×4 wavevectors. The long-ranged forces of the Born charges are left out in this cell, where the filled and empty levels at that k-point, which may be a defect's, lie within 0.5 eV, and the levels there are smeared by 0.05 eV. A mode's diffusivity sums its couplings to the others by the heat flux, and we gave that sum's delta function a Gaussian's standard deviation of 0.3 meV, which is four spacings of the lower half of the modes. The modes have Bose–Einstein statistics, and the structure is frozen at every temperature. Anharmonicity, the long free paths of sound waves, any electrons' heat and a film's interfaces are left out.", "known_error": "It usually reads low, and it failed its check on changes. For about 35 chalcogenide glasses and films at room temperature, it gave a median of about 0.75 of the measured value, and 0.6 to 1.15 for eight in ten. Most bulk selenides read about 0.7, as did Ge₂Sb₂Te₅, the best-measured film, while one laboratory's films and two Te-rich glasses mostly read high. It followed the changes among bulk Ge–Ga–Se glasses, but among like tellurides it did worse than assuming none. Other temperatures are unchecked, and many such glasses soften or crystallise below 600 K.", "cautions": ["Some of these results are doubtful; see the notes after them."], "at_300_k_w_per_m_k": 0.142, "along_x_y_and_z_at_300_k_w_per_m_k": [0.134, 0.147, 0.144], "by_temperature_w_per_m_k": {"100 K": 0.134, "150 K": 0.138, "200 K": 0.14, "250 K": 0.141, "300 K": 0.142, "400 K": 0.142, "500 K": 0.142, "600 K": 0.142}, "notes_on_the_results": {"cautions": ["In this cell, some interpolated modes away from Γ are imaginary, and are left out."]}}, "run_times": ["r²SCAN+rVV10 relaxation, perturbation theory and Allen–Feldman sums in our DFT code (100 atoms): 995 s on 16 vCPUs (AMD EPYC)."]}